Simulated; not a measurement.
{"formula": "BiGaIr2S6", "space_group": "P2_1/m", "property": "point defect", "of": {"defect": "F on S's site", "site": ["S", "2e", 0.0499, 0.25, 0.7963]}, "method": {"name": "r²SCAN supercell at one k-point, searched from several starting structures in PBEsol, corrected for its size, and set against HSE06's band edges", "program": "VASP 6.6.1, with our DFT code for the band edges and the permittivity, and pydefect 0.10.1 for the correction"}, "notes": ["F₂ is taken as no richer than at 1000 K and 1 bar, and all else is at 0 K.", "Only the nearest neighbours are listed, so longer bonds may be left out."], "caution": "The crystal's structure or ground state is in some doubt; see the notes after the results.", "structure": {"cell": {"a": 10.56, "b": 3.683, "c": 11.565, "beta": 116.24}, "sites": [["Bi", "2e", 0.0995, 0.25, 0.372], ["Ga", "2e", 0.6623, 0.25, 0.9211], ["Ir", "2e", 0.2516, 0.25, 0.7526], ["Ir", "2e", 0.4572, 0.25, 0.3532], ["S", "2e", 0.0499, 0.25, 0.7963], ["S", "2e", 0.2537, 0.25, 0.1446], ["S", "2e", 0.4587, 0.25, 0.7228], ["S", "2e", 0.6322, 0.25, 0.5699], ["S", "2e", 0.6399, 0.25, 0.107], ["S", "2e", 0.8554, 0.25, 0.3917]], "relaxed_in": "r²SCAN", "starting_structure": "a calculated one from the Open Quantum Materials Database"}, "values": {"host_band_gap_eV": 1.65, "stable_charges": [1, -1], "transition_levels": [{"charges": "+1/-1", "above_valence_band_eV": 0.88, "below_conduction_band_eV": 0.76}], "formation_energy_with_fermi_level_at_valence_band_top_eV": {"+1": 0.57, "0": 1.86, "-1": 2.33}, "formation_energy_with_fermi_level_in_mid_gap_eV": 1.39, "growth_for_these_energies": {"favours_the_defect": "most", "chemical_potentials_from_elements_at_0_K_eV": {"F": -3.58, "S": -0.78}, "in_equilibrium_with": ["the phases into which the crystal would decompose, in its place", "solid BiGa₂S₄ from the Materials Project", "solid BiIr₄S₈ (structure by analogy)", "solid GaF₃ from the Materials Project", "solid BiIrS from the Materials Project", "solid Ga₃IrS₃ from our own calculations"]}}, "ground_state": {"method": "r²SCAN", "program": "our DFT code", "energy_above_hull_meV_per_atom": 28, "magnetic_order": "none"}, "notes_on_the_results": {"notes": ["Charges from +1 to −1 were calculated, in a supercell of 60 atoms whose images lie 10.6 Å apart. There, at one mean-value k-point, away from Γ, VASP relaxed 14 defect structures with PBEsol, and then, with r²SCAN, the best at each charge that the defect held. A relaxation stops, often at its first step in the second functional, once it is predicted to gain under 4 meV more in the first or 8 meV in the second, and that gain is counted. One that runs out of steps may have up to 50 meV left. The size correction (after Kumagai and Oba) uses a static permittivity of 13 to 26 by axis. Of three sites it is on the one that is lowest at a charge of +1, by 1.00 and 1.39 eV in PBEsol. Its other charges were started only there, and on another site its levels may differ. Of the six sites that S has, only three were calculated.", "Aligned by the mean electrostatic potential, HSE06's valence-band top lies 0.45 eV below r²SCAN's, and its conduction-band bottom 0.24 eV above r²SCAN's, whose gap is 0.96 eV with the supercell's settings. These values leave out spin–orbit coupling, which narrows the ground state's gap by 0.07 eV. Unless it is said below, a deep level stays put while those edges move, so its depth changes by that edge's shift.", "The level (+1/−1) takes more than one electron at once (negative U), and there the charge 0 lies 0.41 eV higher.", "At a charge of +1, it has 1 Ir at 2.33 Å and 2 Bi at 2.44 Å, where S had 1 Ir at 2.40 Å and 2 Bi at 2.64 Å, and lies 0.6 Å off the site. At a charge of −1, it has 2 Bi at 2.23 to 2.38 Å, where S had 1 Ir at 2.40 Å and 2 Bi at 2.64 Å (of which 1 Ir is now 3.51 Å away), and lies 1.3 Å off the site, and one Bi atom has moved 1.1 Å towards the defect's site.", "These energies put the crystal 28 meV per atom above its competing phases of other formulas, which is within the functional's error, so it is taken as level with them, which narrows the chemical potentials' range or fixes them.", "The following capture's numbers are only for information, and aren't settled, since its level may in truth be shallow. At a charge of 0 the defect can capture an electron from the conduction-band bottom, which frees 1.17 eV. The atoms then rearrange, by 18.6 amu^½ Å in mass-weighted distance, and give 0.71 eV to phonons, so the emission peaks at 0.46 eV. An atom moves by 1.5 Å or more, so that distance is too long if a like site lies nearer. By the forces that set off that motion, the phonons' mean energy is 8 meV, and so the Huang–Rhys factor is 86. That makes the band 0.18 eV wide at half its height in the cold, and 0.45 eV at 300 K. The two states' parabolas cross 0.08 eV up, which is the classical barrier to capture without light. Any error in HSE06's gap passes into these energies. This capture is at the level (0/−1), 0.47 eV above the valence-band top and 1.17 eV below the conduction-band bottom. That isn't among the levels above, since the state at a charge of 0 misses being stable by 0.41 eV where it comes nearest. In that state, with one unpaired electron and 50% of the atoms' spin on two Bi, it has 1 Ir at 2.22 Å and 2 Bi at 2.48 Å, where S had 1 Ir at 2.40 Å and 2 Bi at 2.64 Å, and lies 0.4 Å off the site.", "The remaining notes are on the crystal's structure and ground state.", "Spin–orbit coupling narrows the gap in r²SCAN little, if at all. In our tests on such compounds of Pb, Bi or Po, that gap was typically 20 to 30% narrower than HSE06's, which may itself be too wide."], "on_the_method": {"known_error": "Twenty donors' levels were 0.15 eV from measured ones on average, but the seven deeper than 0.1 eV were 0.4 off and the worst 1.4; formation energies were 0.5 eV off for Schottky and Frenkel pairs, nearly all in halides, and a like calculation of neutral oxygen vacancies was 0.8 eV off."}}, "run_times": {"this_property": ["Our DFT code, r²SCAN single point (20 atoms, 24 k-points): 22 s on 4 vCPUs (AMD EPYC).", "Our DFT code, r²SCAN single point (20 atoms, 100 k-points): 16 s on 16 vCPUs (AMD EPYC).", "Our DFT code, HSE06 single point with band energies (20 atoms, 48 k-points, bands at 4 k-points): 3.1 min on 32 vCPUs (AMD EPYC).", "Our DFT code, r²SCAN single point with band energies (20 atoms, 70 k-points, bands at 4 k-points): 10 s on 16 vCPUs (AMD EPYC).", "Our DFT code, r²SCAN DFPT Γ-point phonons, permittivity and Born charges with their ground state (20 atoms, 70 k-points, further k-points of its own for the field's response): 3.5 min on 16 vCPUs (AMD EPYC).", "pydefect, finite-size charge corrections, 15 runs: 2 to 4 s each on 4 vCPUs (AMD EPYC), summing to 39 s.", "Its runs, timed or not, include those on the perfect crystal, and any on an element, but not those behind its hull of competing phases."]}}